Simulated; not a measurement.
{"formula": "CaGaF6", "space_group": "Fm-3m", "property": "magnetic moments under pressure", "method": {"name": "r²SCAN, from cells of slightly less and more volume with the shape and atoms relaxed, at 0 K", "program": "dft", "known_error": "In our tests of r²SCAN on three strongly magnetic metals, the net moment's fall with pressure was within 12% of the measured one in two of them, but three times too small in YFe₂, and in 29 crystals whose d ln m/d ln V was 1 or more, another meta-GGA found no magnetic order in half, and typically differed by a factor of two in the rest."}, "notes": ["The remaining notes are on the crystal's structure and ground state.", "r²SCAN can give a metal moments that are too large, or that the real one lacks, and can choose the wrong order."], "caution": "The crystal's structure or ground state is in some doubt; see the notes after the results.", "values": {"log_moment_slope_with_log_volume": 0.01, "hydrostatic_bulk_modulus_GPa": 60.1}, "structure": {"cell": {"a": 8.245}, "sites": [["Ca", "4a", 0, 0, 0], ["Ga", "4b", 0.5, 0.5, 0.5], ["F", "24e", 0.2722, 0, 0]], "relaxed_in": "r²SCAN", "starting_structure": "a calculated one from the Alexandria database"}, "ground_state": {"method": "r²SCAN", "program": "dft", "energy_above_hull_meV_per_atom": 155, "magnetic_order": "ferromagnetic", "kind_of_order_is_decided_in_this_method": false}, "notes_on_the_results": {"notes": ["With 2% less and more volume (steps of 0.02 in ln V), and the shape and atoms relaxed, in the same magnetic order, the pressure changes by +1.27 and −1.14 GPa, which is a bulk modulus of 60.1 GPa.", "The integral of the spin density's size, which is 0.14 μB per atom, changes by −0.03% when squeezed and by +0.03% when stretched, so d ln m/d ln V is 0.01. The net moment doesn't change.", "The remaining notes are on the crystal's structure and ground state.", "The magnetic order is undecided, since the lowest states are too close to rank with confidence.", "The crystal's carriers and moments are those of holes in its anions' p bands. A functional without exact exchange spreads such holes too far, and so can a hybrid on the same symmetric structure. A real crystal would probably trap them, on single anions or in bonds between two, and not be a magnetic metal."]}, "run_times": {"this_property": ["r²SCAN relaxation in a fixed cell, 3 runs (8 atoms, 9×9×9 k-mesh, spin-polarised): from 5 s (3 steps) to 10 s (1 step) on 16 vCPUs, summing to 24 s."]}}